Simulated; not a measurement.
{"formula": "Lu2TiO5", "space_group": "Pnma", "property": "refractive index and optical absorption", "method": {"name": "r²SCAN by independent particles, moved to HSE06's gap, without excitons, local fields, phonons or spin–orbit coupling", "program": "dft", "known_error": "In our tests on 54 crystals with direct gaps over 1.2 eV, it missed the refractive index measured below the gap by 3% on average, while Abbe numbers were about a quarter too high, and absorption near the edge was often only half the measured."}, "notes": ["r²SCAN puts lutetium's filled 4f level too high, so it may form the valence top here or mix into it, where a real crystal's doesn't.", "The onsets share the error of HSE06's gap. In our tests on 35 oxides of early transition metals to which it gave over 4 eV, HSE06's gap was always wider than the measured one, mostly an edge of absorption, by 1.0 eV on average.", "The remaining notes are on the crystal's structure and ground state.", "In a wide-gap oxide of Ti, V, Nb, Ta, Mo or W, the gap in r²SCAN is typically 0 to 15% below the measured edge of absorption, by our tests."], "caution": "Some of these results are doubtful; see the notes after them.", "values": {"refractive_index_at_long_wavelengths": 2.0, "electronic_permittivity": 4.0, "refractive_index_at_589_nm": 2.03, "refractive_index_at_589_nm_by_polarisation": {"along a": 2.04, "along b": 2.02, "along c": 2.05}, "birefringence_at_long_wavelengths": 0.028, "birefringence_at_589_nm": 0.03, "abbe_number": 40, "onset_of_direct_absorption_at_1_per_μm_eV": 5.34, "onset_above_band_gap_eV": 0.24, "onset_of_direct_absorption_at_10_per_μm_eV": 5.51, "direct_absorption_at_589_nm_per_μm": 0, "efficiency_of_an_ideal_solar_cell_0.5_μm_thick_by_direct_absorption_percent": 0.0}, "structure": {"cell": {"a": 10.167, "b": 3.612, "c": 11.136}, "sites": [["Lu", "4c", 0.1203, 0.25, 0.2249], ["Lu", "4c", 0.1354, 0.25, 0.556], ["Ti", "4c", 0.1692, 0.25, 0.883], ["O", "4c", 0.2246, 0.25, 0.0458], ["O", "4c", 0.2504, 0.25, 0.7295], ["O", "4c", 0.2635, 0.25, 0.3856], ["O", "4c", 0.4947, 0.25, 0.106], ["O", "4c", 0.4991, 0.25, 0.6523]], "relaxed_in": "r²SCAN", "starting_structure": "a calculated one from the Materials Project"}, "ground_state": {"method": "r²SCAN", "program": "dft", "energy_above_hull_meV_per_atom": 0, "magnetic_order": "none"}, "notes_on_the_results": {"notes": ["Every transition is moved up by 1.48 eV, which makes the least direct gap 5.25 eV, as in HSE06. The band gap in HSE06 is 5.10 eV, and without phonons nothing is absorbed between the two.", "The transition across r²SCAN's least direct gap, at Γ, is forbidden or nearly so: its Kane energy 2|p|²/m is under 0.01 eV. The first transition at that point whose mean Kane energy is 1 eV or more lies 1.33 eV higher.", "Some polarisation reaches 1 per μm at 5.32 eV, and at 5.59 eV all of them do, a spread of 0.27 eV. By axis, it is first reached at 5.59 eV along a, 5.41 eV along b and 5.32 eV along c.", "Up to 12 eV, the mean ε₂, smoothed, has peaks of 1.6 at 5.8 eV and 5.5 at 9.2 eV.", "Spin–orbit coupling, which is left out, narrows the band gap by 0.08 eV, and may move the onsets by as much.", "The remaining notes are on the crystal's structure and ground state.", "Learned potentials relaxed some other structures of this formula and put them higher, and DFT didn't calculate them, so one may still be lower."]}, "run_times": {"this_property": ["HSE06 single point with band energies (32 atoms, 12 k-points, bands at 7 k-points): 58 s on 16 vCPUs (AMD EPYC).", "r²SCAN single point with independent-particle optics, 2 runs (32 atoms, 40 k-points): 65 s (1 k-point for the optics, 114 empty bands) and 16 min (151 empty bands) on 4 vCPUs (AMD EPYC).", "Together these used 86 vCPU-minutes."]}}